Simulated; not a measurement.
{"formula": "Mg2PtSi", "space_group": "P6_3/mmc", "property": "Raman spectrum", "method": {"name": "harmonic modes at Γ, from force constants by perturbation theory in r²SCAN", "program": "The DFT code, with our own scripts for the modes and their symmetries", "known_error": "In our tests on 8 metals, half of 23 measured Raman lines were met within 2.1%, but three were 13 to 15% off."}, "notes": ["Only a few kinds of bond are examined in naming a mode's motion, so it may also stretch others.", "The lines' areas aren't calculated.", "The k-points can move a metal's low modes far: in our tests a denser mesh raised one by half in one metal, and made a large imaginary one real in another.", "The values leave out spin–orbit coupling."], "caution": "Some of these results are doubtful; see the notes after them.", "values": {"lines_allowed_by_symmetry": 5, "strongest_line_cm-1": null, "strongest_line_percent_of_area": null, "strongest_line_efficiency_1e-9_per_cm_per_sr": null, "total_efficiency_1e-9_per_cm_per_sr": null, "lines": [{"frequency_cm-1": 77, "symmetry": "E2g", "kinetic_energy_and_motion": "Pt 90%"}, {"frequency_cm-1": 254, "symmetry": "E2g", "kinetic_energy_and_motion": "Mg 49%, Si 41%; stretches Pt–Si"}, {"frequency_cm-1": 280, "symmetry": "E1g", "kinetic_energy_and_motion": "Mg 100%"}, {"frequency_cm-1": 328, "symmetry": "E2g", "kinetic_energy_and_motion": "Si 51%, Mg 48%; stretches Pt–Si"}, {"frequency_cm-1": 336, "symmetry": "A1g", "kinetic_energy_and_motion": "Mg 100%"}], "optical_modes_by_where_symmetry_allows_them": {"Raman": "A1g + E1g + 3E2g", "infrared": "2A2u + 2E1u", "neither Raman nor infrared": "3B1g + B2u + E2u"}}, "structure": {"cell": {"a": 4.274, "c": 8.521}, "sites": [["Mg", "4f", "1/3", "2/3", 0.5848], ["Pt", "2c", "1/3", "2/3", 0.25], ["Si", "2b", 0, 0, 0.25]], "relaxed_in": "r²SCAN", "starting_structure": "a measured one from the Crystallography Open Database"}, "ground_state": {"method": "r²SCAN", "program": "dft", "energy_above_hull_meV_per_atom": 0, "magnetic_order": "none"}, "notes_on_the_results": {"notes": ["In r²SCAN the crystal has no gap, so any laser would be in resonance.", "A separate calculation of its harmonic spectrum, by frozen waves, found no imaginary mode at its own wavevectors."]}, "run_times": {"this_property": ["r²SCAN DFPT Γ-point phonons with their ground state (8 atoms, 864 k-points): 2.6 min on 16 vCPUs (AMD EPYC)."]}}